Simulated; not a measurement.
{"formula": "MgMo2O2(PO4)2", "space_group": "P1", "property": "altermagnetism and spin splitting", "method": {"name": "r²SCAN+U (U = 2.7 eV on Mo)", "program": "dft", "known_error": "Its classing of a given order agreed with a second analysis for all 137 antiferromagnets in our tests, so it is as sure as the calculated order and structure."}, "notes": ["In the calculated order, spins are parallel out to 3.67 Å, and opposed in all of the Mo1–Mo1 pairs at 5.31 Å and in all of the Mo2–Mo2 pairs at 5.31 Å. An element's sites are numbered as they come in the structure. The real crystal's pattern can be another.", "The remaining notes are on the crystal's structure and ground state.", "The gap in r²SCAN+U may be too narrow, but a U on Mo or W can also open a gap in a crystal that is really a metal.", "r²SCAN+U can choose the wrong magnetic order, or give one to a crystal that really has none."], "caution": "The crystal's structure or ground state is in some doubt; see the notes after the results.", "values": {"is_altermagnet": false, "largest_spin_moment_within_a_sphere_μB": 1.46}, "structure": {"cell": {"a": 5.309, "b": 5.491, "c": 7.296, "alpha": 108.14, "beta": 107.54, "gamma": 96.33}, "sites": [["Mg", "1a", 0, 0, 0], ["Mo", "1a", 0.7391, 0.3769, 0.7316], ["Mo", "1a", 0.7425, 0.4091, 0.2429], ["P", "1a", 0.072, 0.0204, 0.4823], ["P", "1a", 0.419, 0.7615, 0.9899], ["O", "1a", 0.0515, 0.725, 0.3742], ["O", "1a", 0.118, 0.6612, 0.8507], ["O", "1a", 0.3581, 0.1517, 0.6306], ["O", "1a", 0.4219, 0.0565, 0.0945], ["O", "1a", 0.4834, 0.6181, 0.1412], ["O", "1a", 0.6244, 0.7365, 0.8784], ["O", "1a", 0.6802, 0.4415, 0.4735], ["O", "1a", 0.8385, 0.3016, 1.0019], ["O", "1a", 0.8817, 0.0517, 0.6061], ["O", "1a", 0.9902, 0.1339, 0.3049]], "relaxed_in": "r²SCAN+U (U = 2.7 eV on Mo)", "starting_structure": "a calculated one from the Materials Project"}, "ground_state": {"method": "r²SCAN+U", "program": "dft", "energy_above_hull_meV_per_atom": 38, "magnetic_order": "antiferromagnetic"}, "notes_on_the_results": {"notes": ["It isn't an altermagnet, since a translation takes one spin's atoms to the other's, which makes the two spins' bands the same at every k-point. None of the orders that were searched is one.", "The remaining notes are on the crystal's structure and ground state.", "Started from a learned potential's guess instead, DFT relaxes the crystal into another form, with space group P1 and 12.37 Å³ per atom, which is 6 meV per atom lower, and which the energy above the hull doesn't count."]}}